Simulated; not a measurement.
{"formula": "La4NiIr3", "space_group": "Pmm2", "property": "Bader charges", "method": {"name": "r²SCAN, with Bader's analysis of the density", "program": "our DFT code", "known_error": "In our tests on over 100 crystals, our DFT code's and VASP's mean charges of an element differed by 0.01 e in the median, and by about 0.3 e at most, in perchlorates, where our DFT code's match a calculation with all the electrons."}, "notes": ["Sites are numbered by element in the order of the structure's list, and are given only where an element's atoms differ by 0.05 e or more.", "A Bader charge is not an oxidation state: in a salt it's usually smaller, and in an alloy it also counts how the atoms share the space.", "Our own script averages the atoms' charges, and gives any maximum of the density on a bond between two like atoms of a non-metal or metalloid to those atoms.", "Electrons between the atoms, as in an electride, count as an atom's unless the density has a maximum there.", "The values leave out spin–orbit coupling."], "values": {"mean_charges_e": {"La": 1.36, "Ni": -0.87, "Ir": -1.53}, "charges_of_unlike_sites_e": {"La1": 1.38, "La2": 1.4, "La3": 1.36, "La4": 1.31, "Ir1": -1.6, "Ir2": -1.49, "Ir3": -1.49}, "mean_basin_volumes_Å3": {"La": 22.0, "Ni": 20.7, "Ir": 27.2}}, "structure": {"cell": {"a": 4.031, "b": 4.217, "c": 11.208}, "sites": [["La", "1a", 0, 0, 0], ["La", "1b", 0, 0.5, 0.2738], ["La", "1c", 0.5, 0, 0.4931], ["La", "1d", 0.5, 0.5, 0.7746], ["Ni", "1a", 0, 0, 0.7029], ["Ir", "1b", 0, 0.5, 0.566], ["Ir", "1c", 0.5, 0, 0.2247], ["Ir", "1d", 0.5, 0.5, 0.0411]], "relaxed_in": "r²SCAN", "starting_structure": "a calculated one from the Alexandria database"}, "ground_state": {"method": "r²SCAN", "program": "our DFT code", "energy_above_hull_meV_per_atom": 28, "magnetic_order": "none"}, "run_times": {"this_property": ["Our DFT code, r²SCAN single point with Bader charges (8 atoms, 432 k-points): 83 s on 4 vCPUs (AMD EPYC)."]}}